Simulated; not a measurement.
{"formula": "MgZnO2", "space_group": "R-3m", "property": "electric field gradients and quadrupole couplings", "method": {"name": "r²SCAN", "program": "dft", "known_error": "In our tests on 74 crystals, 83 quadrupole couplings of various elements lay typically 10% from the measured ones, and within 25% four times in five, though small ones can be far off."}, "notes": ["The gradients are for atoms at rest. Vzz is the tensor's principal value of largest size. A coupling is the size of eQVzz/h, for the isotope's tabulated quadrupole moment Q (Stone, IAEA, INDC(NDS)-0833, 2021).", "The remaining notes are on the crystal's structure and ground state.", "The gap of an oxide of Zn, Cd, In or tetravalent Sn in r²SCAN is often half the real one."], "structure": {"cell": {"a": 3.152, "c": 16.797}, "sites": [["Mg", "3a", 0, 0, 0], ["Zn", "3b", 0, 0, 0.5], ["O", "6c", 0, 0, 0.3962]], "relaxed_in": "r²SCAN", "starting_structure": "a calculated one from the Alexandria database"}, "values": {"sites": {"Mg": {"Vzz_1e21_V_per_m2": 0.75, "asymmetry": 0.0, "isotope": "25Mg", "quadrupole_coupling_size_MHz": 3.63, "highest_NQR_line_MHz": 1.09}, "Zn": {"Vzz_1e21_V_per_m2": -23.1, "asymmetry": 0.0, "Vzz_axis": "along c (towards a neighbouring O)", "isotope": "67Zn", "quadrupole_coupling_size_MHz": 68.1, "highest_NQR_line_MHz": 20.4}, "O": {"Vzz_1e21_V_per_m2": 7.93, "asymmetry": 0.0, "isotope": "17O", "quadrupole_coupling_size_MHz": 4.91, "highest_NQR_line_MHz": 1.47}}}, "ground_state": {"method": "r²SCAN", "program": "dft", "energy_above_hull_meV_per_atom": 266, "magnetic_order": "none"}, "notes_on_the_results": {"notes": ["The remaining notes are on the crystal's structure and ground state.", "Another structure of this formula, one from the Materials Project in space group R-3m too but 21% smaller in volume, lies 216 meV per atom below the crystal."]}, "run_times": {"this_property": ["r²SCAN single point with electric field gradients (4 atoms, 864 k-points): 3 s on 4 vCPUs (Intel Xeon)."]}}